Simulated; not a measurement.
{"formula": "Tl2CdI2Cl2", "space_group": "I4/mmm", "property": "refractive index and optical absorption", "method": {"name": "r²SCAN with spin–orbit coupling, by independent particles, with the shift that would give HSE06's gap without the coupling, and without excitons, local fields or phonons", "program": "dft", "known_error": "In our tests it missed 15 measured gaps of compounds of Tl, Pb or Bi by 0.4 eV on average, mostly too low, and eight refractive indices were 4% too high."}, "notes": ["Each transition is smeared by 0.1 eV, which limits how well an onset is placed.", "In our tests on five halides of Tl or Pb, HSE06's gap with the coupling was 0.4 to 1.0 eV narrower than the measured one.", "The remaining notes are on the crystal's structure and ground state.", "Without spin–orbit coupling, the gap in r²SCAN+rVV10 of a halide of Tl or Pb is typically about 10% too narrow.", "With spin–orbit coupling a gap in r²SCAN+rVV10 is usually too narrow, so it needn't be nearer the real one than the gap without."], "structure": {"cell": {"a": 5.161, "c": 17.365}, "sites": [["Tl", "4e", 0, 0, 0.3692], ["Cd", "2a", 0, 0, 0], ["I", "4e", 0, 0, 0.17], ["Cl", "4c", 0, 0.5, 0]], "relaxed_in": "r²SCAN+rVV10", "starting_structure": "a calculated one from the Alexandria database"}, "values": {"refractive_index_at_long_wavelengths": 2.22, "electronic_permittivity": 4.91, "refractive_index_at_589_nm": 2.34, "refractive_index_at_589_nm_by_polarisation": {"across c": 2.32, "along c": 2.4}, "birefringence_at_long_wavelengths": 0.064, "birefringence_at_589_nm": 0.081, "abbe_number": 12, "onset_of_direct_absorption_at_1_per_μm_eV": 3.23, "onset_above_band_gap_eV": 0.49, "onset_of_direct_absorption_at_10_per_μm_eV": 3.82, "direct_absorption_at_589_nm_per_μm": 0, "efficiency_of_an_ideal_solar_cell_0.5_μm_thick_by_direct_absorption_percent": 2.4}, "ground_state": {"method": "r²SCAN+rVV10", "program": "dft", "energy_above_hull_meV_per_atom": 15, "magnetic_order": "none"}, "notes_on_the_results": {"notes": ["Every transition is moved up by 0.55 eV, which without the coupling would make the least direct gap 3.41 eV, as in HSE06. The coupling narrows r²SCAN's least direct gap by 0.34 eV, to 2.51 eV, which the shift makes 3.07 eV. It narrows r²SCAN's band gap by 0.20 eV, and the same change turns the 2.94 eV in HSE06 into 2.74 eV.", "Some polarisation reaches 1 per μm at 3.18 eV, and at 3.44 eV all of them do, a spread of 0.26 eV. By axis, it is first reached at 3.44 eV across c and 3.18 eV along c.", "Up to 10 eV, the mean ε₂, smoothed by 0.1 eV, has peaks of 7.5 at 4.5 eV and 4.0 at 8.1 eV.", "Sunlight (AM1.5G) offers 3.6 mA/cm² above the band gap of 2.74 eV, of which a film 500 nm thick on a mirror, with no reflection at its front, absorbs 1.1 by direct transitions. With only the radiative loss of a perfect absorber with that gap, a film's efficiency would be 2.4%. With so indirect a gap a real film also absorbs with a phonon's help, as silicon does, and could be far more efficient.", "Without the coupling, by the same functional and shift, absorption would reach 1 per μm at 3.55 eV, which is 0.61 eV above its band gap of 2.94 eV; the index at 589 nm would be 2.28; the Abbe number would be 15.3; a film's efficiency would be 1.0%."]}, "run_times": {"this_property": ["r²SCAN single point, 2 runs (7 atoms): 6 s (147 k-points) and 13 s (75 k-points) on 4 vCPUs.", "r²SCAN single point with band energies, 2 runs (7 atoms, 75 k-points): 6 s (bands at 17 k-points) and 9 s (bands at 50 k-points) on 4 vCPUs (AMD EPYC).", "HSE06 single point with band energies (7 atoms, 75 k-points, bands at 8 k-points): 27 s on 16 vCPUs (Intel Xeon).", "r²SCAN+SOC single point with band energies (7 atoms, 75 k-points, with a search for the band edges over many further k-points): 10 s on 16 vCPUs (Intel Xeon).", "r²SCAN+SOC single point with independent-particle optics (7 atoms, 75 k-points, 9,375-point k-mesh for the optics, 176 bands): 14 min on 16 vCPUs (Intel Xeon).", "r²SCAN single point with independent-particle optics (7 atoms, 75 k-points, 9,375-point k-mesh for the optics, 88 bands): 85 s on 16 vCPUs (Intel Xeon).", "r²SCAN single point with independent-particle optics (7 atoms, 72 k-points, 88 bands, k·p interpolation between the k-points): 27 s on 4 vCPUs (AMD EPYC).", "Together these used 4.4 vCPU-hours."]}}